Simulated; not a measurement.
{"formula": "Mg2Al2Se3S2", "space_group": "P-3m1", "property": "effective masses", "method": {"name": "r²SCAN+rVV10 without spin–orbit coupling or phonons, as the bare bands' conductivity masses, averaged over each edge's carriers at 300 K", "program": "The DFT code and BoltzTraP2 26.3.1", "known_error": "In our tests against HSE06 with spin–orbit coupling, r²SCAN's mean masses were 8% off for the electrons of 12 semiconductors and 13% off for the holes of nine, which were mostly too light."}, "notes": ["A carrier's mass is the harmonic mean over directions.", "The distance to the next band is the least at one k-point, among the states within 0.1 eV of the edge.", "Spin–orbit coupling splits a degenerate valence top, and can make the holes' density-of-states mass lighter.", "Values are capped at 50 mₑ. A heavier mass is only rough, and the interpolation's noise can make it far too light.", "The remaining notes are on the crystal's structure and ground state.", "The gap in r²SCAN+rVV10 is typically 20 to 30% too narrow, by our tests."], "caution": "Some of these results are doubtful; see the notes after them.", "values": {"electron_mass_mₑ": 0.41, "electron_masses_by_direction_mₑ": {"in the ab plane": 0.31, "along c": 1.1}, "electron_density_of_states_mass_mₑ": 1.3, "effective_density_of_conduction_states_at_300_K_per_cm3": 3.6e+19, "conduction_bottom_at": "L", "distance_to_the_next_conduction_band_eV": 0.02, "hole_mass_mₑ": 1.4, "hole_masses_by_direction_mₑ": {"in the ab plane": 0.9, "along c": "over 50"}, "hole_density_of_states_mass_mₑ": 2.9, "effective_density_of_valence_states_at_300_K_per_cm3": 1.2e+20, "valence_top_at": "Γ", "distance_to_the_next_valence_band_eV": 0.0}, "structure": {"cell": {"a": 3.814, "c": 15.684}, "sites": [["Mg", "2d", "1/3", "2/3", 0.1021], ["Al", "2d", "1/3", "2/3", 0.6762], ["Se", "1a", 0, 0, 0], ["Se", "2d", "1/3", "2/3", 0.3925], ["S", "2d", "1/3", "2/3", 0.8142]], "relaxed_in": "r²SCAN+rVV10", "starting_structure": "a calculated one, made by putting other elements into a structure from the Materials Project or the Crystallography Open Database and relaxing it with the learned potential PET-OMat"}, "ground_state": {"method": "r²SCAN+rVV10", "program": "dft", "energy_above_hull_meV_per_atom": 1, "magnetic_order": "none"}, "notes_on_the_results": {"notes": ["Holes, whose edge lies at Γ: 0.90 mₑ in the ab plane and 6100 along c, with a harmonic mean of 1.35. Their density-of-states mass, with all bands and valleys, is 2.90 mₑ. Two bands meet at the edge.", "HSE06 puts the conduction bottom at Γ, so the electrons' masses may differ from these."]}, "run_times": {"this_property": ["r²SCAN+rVV10 single point with band energies, 2 runs (9 atoms, 72 k-points): 8 s (bands at 1 k-point) and 12 s (bands at 38 k-points) on 4 vCPUs (AMD EPYC).", "r²SCAN+rVV10 single point with band energies, 5 runs (9 atoms, 72 k-points): from 7 s (bands at 143 k-points) to 14 s (bands at 320 k-points) on 16 vCPUs (AMD EPYC), summing to 54 s.", "BoltzTraP2, band interpolation and Boltzmann transport (9 atoms, 4 bands, 647 irreducible k-points): 17 s on 4 vCPUs (Intel Xeon).", "Together these used 17 vCPU-minutes."]}}